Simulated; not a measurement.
{"formula": "Bi2Ga4O9", "space_group": "Pbam", "property": "relaxed structure and ground state", "method": {"name": "LAK", "program": "VASP 6.6.1", "in_general": "The crystal is relaxed with density functional theory in VASP, a plane-wave PAW code, using LAK, a meta-GGA functional, with spin. DFT starts from a learned potential's guess (PET-MAD or PET-OMat) where that lies near the starting structure, and from the starting structure too where the guess goes far. A few collinear magnetic orders are tried wherever a moment survives, and the relaxation keeps the starting symmetry unless such an order lowers it. All this is at 0 K, for perfectly ordered crystals, without zero-point energy, spin–orbit coupling, a Hubbard U or long-range dispersion forces. VASP gives the energies, forces and stresses, and our own optimiser moves the atoms and the cell, with the stress corrected for the finite cutoff.", "caveats": ["Spin–orbit coupling, which is left out, may narrow this gap. In our tests on 266 insulators with bismuth, pooled over methods from PBE and r²SCAN to hybrids and G₀W₀, it took 0.45 eV off the gap in the median, and up to 1.7."]}, "values": {"volume_Å3_per_atom": 13.47, "density_g_per_cm3": 6.91, "formation_energy_eV_per_atom": -1.884, "band_gap_eV": 3.41, "least_direct_gap_eV": 3.43, "magnetic_order": "none"}, "structure": {"cell": {"a": 8.051, "b": 8.415, "c": 5.964}, "sites": [["Bi", "4g", 0.1757, 0.3278, 0], ["Ga", "4e", 0, 0, 0.2586], ["Ga", "4h", 0.1499, 0.6623, 0.5], ["O", "2d", 0, 0.5, 0.5], ["O", "4g", 0.1461, 0.0678, 0], ["O", "4h", 0.1325, 0.0906, 0.5], ["O", "8i", 0.1294, 0.7919, 0.2441]], "relaxed_in": "LAK", "starting_structure": "a measured one from the Crystallography Open Database", "before_relaxation": {"space_group": "Pbam", "cell": {"a": 7.93, "b": 8.305, "c": 5.898}, "sites": [["Bi", "4g", 0.1744, 0.3284, 0], ["Ga", "4e", 0, 0, 0.2588], ["Ga", "4h", 0.1482, 0.6622, 0.5], ["O", "2d", 0, 0.5, 0.5], ["O", "4g", 0.1471, 0.0722, 0], ["O", "4h", 0.1341, 0.0935, 0.5], ["O", "8i", 0.1305, 0.7922, 0.2432]]}}, "measured": ["Measured at 300 K: a = 7.930 Å, b = 8.305 Å and c = 5.898 Å (Liu et al., Inorganic Chemistry, 2015; COD 4342602). The relaxed volume is 4.0% larger. In the measured cell, the relaxed fractional coordinates put every atom within 0.04 Å of its measured place."], "notes_on_the_results": {"notes": ["Relaxed Bi₂Ga₄O₉: space group Pbam, 30 atoms in the primitive cell, 13.47 Å³ per atom, 6.91 g/cm³", "Neighbours: Bi has 6 O (3 at 2.16 to 2.20, 1 at 2.48 and 2 at 3.03 Å) [4 more O at 3.60 to 3.61 Å]. Ga1 has 6 O (2 at 1.95, 2 at 2.02 and 2 at 2.04 Å) [GaO₆ octahedron, angles 81 to 98°]. Ga2 has 4 O (1 at 1.82, 1 at 1.85 and 2 at 1.88 Å) [GaO₄ tetrahedron, angles 106 to 112°]. O1 has 2 Ga at 1.82 Å (180° apart). O2 has 2 Ga at 2.02 Å and 2 Bi at 2.20 and 2.48 Å. O3 has 3 Ga (1 at 1.85 and 2 at 1.95 Å). O4 has 2 Ga at 1.88 and 2.04 Å and 2 Bi at 2.16 and 3.03 Å. The shortest Ga–Ga distance is 2.88 Å and Bi–Ga 3.36 Å.", "Formation energy: −1.884 eV per atom, from rhombohedral Bi (space group R-3m), α-Ga (space group Cmce) and O₂ molecules.", "Magnetism: no moments survive from a start with parallel spins.", "Band gap (LAK): 3.41 eV, indirect, from a point near k = (0, 0.25, 0) to the zone-boundary point k = (0, 0, 0.5). The least direct gap is 3.43 eV, at the zone-boundary point k = (0, 0, 0.5). Spin–orbit coupling, which is left out, may narrow this gap. In our tests on 266 insulators with bismuth, pooled over methods from PBE and r²SCAN to hybrids and G₀W₀, it took 0.45 eV off the gap in the median, and up to 1.7. Here k is in the reciprocal axes of the conventional cell."]}, "run_times": {"this_calculation": ["VASP, LAK single point (30 atoms, 3×3×3 k-mesh, spin-polarised, light settings): 26 min on 4 vCPUs (AMD EPYC).", "VASP, LAK single point (30 atoms, 48 k-points): 7.4 min on 16 vCPUs (Intel Xeon).", "The learned potential PET-OMat, finite-difference Hessian to precondition DFT's relaxation (30 atoms): 12 s on 4 vCPUs (AMD EPYC).", "VASP, LAK relaxation (30 atoms, 3×3×3 k-mesh, 8 steps): 26 min on 16 vCPUs (AMD EPYC).", "VASP, LAK single point with band energies (30 atoms, 24 k-points, bands at 64 k-points): 25 min on 16 vCPUs (AMD EPYC).", "Together these used 17 vCPU-hours."]}}